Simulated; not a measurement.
{"material": "amorphous La₈₁Al₁₄Hf₅ oxynitride with 5% N", "family": "amorphous high-κ oxides", "design": {"base": "La", "second": "Hf", "second_percent": 5, "third": "Al", "third_percent": 14, "fourth": null, "fourth_percent": 0, "nitrogen": 5}, "nominal_atomic_percent": {"Al": 5.63, "Hf": 2.01, "La": 32.56, "N": 2.99, "O": 56.81}, "method": "One cell of this glass, which learned potentials quenched from the melt and DFT then relaxed. One cell's values scatter about the glass's. Springs kept the hot anions from pairing. So fast a quench leaves more disorder than a real glass has, and the composition may really crystallise or unmix. VASP then calculated the cells in r²SCAN+rVV10 at one k-point, without spin. A cell counts as relaxed if no force is over 0.15 eV/Å. A learned potential proposes how the ions follow a strain or a field, and directions in which it slides are pinned. That can leave one cell's modulus a fifth too high. The moduli are Voigt's averages, an upper bound. Neighbours are counted within 1.32 times the cation's usual distance to its three nearest anions, and their means are over the cations. The mean bond length averages each kind of bond's median. The formation energy is from the elements' crystals and molecules, whose runs had their own cutoff and k-meshes, with no correction. The electrons' responses are plain r²SCAN's. The spectrum is of independent electrons on a finer mesh, with the empty bands raised by HSE06's shift. Tauc's line is fitted where α is 30,000 to 200,000 per cm, and no gap is given where it ends well below the cells' lowest transitions. The index is at 633 nm, from ε∞ in a finite field, with that spectrum's dispersion.", "check_against_measurements": {"summary": "Against measurements on dense films and bulk glasses of oxides and oxynitrides, this method's mean error, and its root-mean-square error in a change, were: density 1% low and 5% (45 cases); Young's modulus 18% low and 21% (29 cases); index 1% high and 3% (34 cases); dielectric constant κ 3% low and 37% (76 cases); Tauc gap 13% low and 23% (31 cases, and 1 with no value). Over amorphous materials of all sorts, they were 1% high and 2% for 50 bond lengths, and 1% high and 13% for 53 coordination numbers. No formation energy or thermal conductivity was compared.", "properties": {"density": {"bar": "met", "least_change_taken_as_resolved": "12%"}, "Young's modulus": {"bar": "missed, with an error in a change of 21% (23% among films), against a bar of 11% and 64% for predicting no change", "least_change_taken_as_resolved": "26%"}, "refractive index": {"bar": "missed, with an error in a change of 4.1% among films, against a bar of 3.5% and 19% for predicting no change", "least_change_taken_as_resolved": "7%"}, "dielectric constant κ": {"bar": "missed, with an error in a change of 37% (45% among films), against a bar of 15% and 90% for predicting no change", "least_change_taken_as_resolved": "57%"}, "Tauc gap": {"bar": "missed, with an error in a change of 23%, against a bar of 9% and 39% for predicting no change", "least_change_taken_as_resolved": "26%"}, "mean bond length": {"bar": "missed, with an error in a change of 2.7% among films, against a bar of 2% and 22% for predicting no change", "least_change_taken_as_resolved": "4%"}, "mean coordination number": {"bar": "missed, with an error in a change of 13% (15% among films), against a bar of 10% and 69% for predicting no change", "least_change_taken_as_resolved": "17%"}}}, "known_limit": "In the comparison with measurements, five of nine films with much La or Zr had a calculated κ of 1.6 to 1.8 times the measured one, though two of LaLuO₃ had a third too little. So a rise in κ that comes from adding either may not be real.", "atoms_in_the_cell": {"Al": 6, "Hf": 2, "La": 33, "N": 3, "O": 58}, "density_g_per_cm3": 6.019, "youngs_modulus_gpa": 67.203, "mean_coordination": 6.073, "mean_bond_length_angstrom": 2.385, "formation_energy_ev_per_atom": -3.492, "static_dielectric_constant": 25.507, "refractive_index": 2.069, "tauc_gap_ev": 3.481, "bulk_modulus_gpa": 77.587, "shear_modulus_gpa": 24.786, "electronic_dielectric_constant": 4.125, "hse06_gap_between_levels_at_gamma_ev": 3.715, "failures": [], "structure_from_the_learned_potential": {"cubic_cell_side_angstrom": 11.862, "positions_angstrom": {"Al": [[10.435, 11.597, 1.983], [9.157, 6.901, 9.608], [7.323, 10.751, 2.287], [6.341, 10.416, 11.112], [3.583, 6.924, 7.364], [1.926, 7.302, 0.47]], "Hf": [[4.348, 7.175, 2.545], [4.694, 1.669, 6.76]], "La": [[10.921, 2.277, 7.981], [4.732, 1.499, 3.178], [1.346, 7.743, 5.01], [7.19, 7.811, 6.187], [4.438, 6.862, 10.46], [5.0, 10.548, 8.428], [7.813, 5.818, 3.322], [3.068, 10.272, 11.513], [9.722, 9.172, 4.05], [11.05, 8.666, 0.751], [1.731, 11.745, 7.137], [3.797, 1.774, 10.749], [2.266, 4.071, 1.434], [4.296, 9.859, 4.927], [9.311, 4.074, 11.07], [8.04, 3.089, 5.841], [0.124, 1.631, 11.801], [4.937, 4.735, 4.979], [8.151, 2.342, 2.247], [10.973, 1.857, 4.267], [0.76, 5.166, 10.195], [9.645, 10.126, 8.404], [1.429, 3.824, 5.408], [6.747, 5.028, 8.427], [1.262, 8.613, 8.674], [10.438, 5.956, 6.626], [7.67, 7.758, 0.353], [5.967, 4.253, 0.554], [7.784, 1.263, 9.517], [11.074, 5.141, 2.593], [3.167, 4.05, 8.392], [1.442, 10.666, 3.062], [7.566, 11.59, 5.798]], "N": [[0.728, 3.389, 3.136], [2.684, 6.607, 8.962], [3.306, 1.722, 8.326]], "O": [[7.658, 10.81, 10.011], [10.332, 3.493, 6.18], [0.752, 4.093, 8.049], [10.304, 1.954, 10.266], [9.256, 3.961, 3.693], [3.107, 8.408, 3.541], [3.983, 11.624, 6.396], [5.261, 3.642, 7.185], [1.876, 3.18, 10.847], [0.543, 6.712, 1.33], [3.693, 11.351, 3.178], [8.325, 4.812, 1.193], [7.183, 5.238, 5.807], [5.003, 4.516, 10.124], [11.8, 7.764, 6.938], [8.383, 3.351, 8.378], [2.826, 10.284, 9.234], [3.068, 5.611, 6.228], [10.432, 5.705, 9.517], [5.684, 7.104, 4.07], [11.422, 4.088, 0.267], [9.153, 0.473, 7.688], [9.132, 7.072, 4.897], [2.262, 0.474, 11.86], [8.96, 9.692, 6.263], [5.072, 11.62, 10.85], [7.778, 6.087, 10.442], [11.12, 11.476, 3.603], [0.132, 5.736, 4.802], [11.815, 10.678, 8.407], [1.217, 8.483, 11.205], [0.541, 1.604, 6.167], [11.687, 10.969, 0.922], [6.659, 9.892, 0.889], [6.212, 0.725, 7.819], [8.593, 7.154, 7.978], [9.08, 10.526, 1.925], [8.747, 1.309, 4.432], [10.261, 1.443, 1.666], [4.192, 2.789, 1.122], [6.701, 0.526, 2.285], [5.482, 8.997, 10.444], [3.514, 5.468, 2.942], [3.082, 8.468, 6.717], [1.702, 10.308, 5.226], [2.633, 5.831, 11.712], [7.402, 2.642, 11.515], [7.222, 10.019, 3.889], [6.078, 9.769, 6.587], [3.588, 2.724, 5.152], [6.281, 3.813, 3.062], [6.091, 1.587, 5.173], [3.415, 8.146, 0.889], [9.227, 7.545, 2.001], [5.318, 6.808, 7.741], [9.57, 8.278, 10.62], [5.795, 6.589, 1.147], [0.002, 8.782, 3.172]]}}, "structure_relaxed_by_dft": {"cubic_cell_side_angstrom": 11.877, "positions_angstrom": {"Al": [[10.456, 11.597, 1.971], [9.18, 6.917, 9.619], [7.322, 10.781, 2.295], [6.328, 10.447, 11.138], [3.591, 6.943, 7.374], [1.934, 7.304, 0.484]], "Hf": [[4.361, 7.188, 2.556], [4.698, 1.672, 6.774]], "La": [[10.945, 2.289, 7.981], [4.735, 1.514, 3.185], [1.35, 7.759, 5.054], [7.208, 7.824, 6.19], [4.429, 6.885, 10.486], [5.022, 10.556, 8.444], [7.834, 5.825, 3.302], [3.05, 10.294, 11.529], [9.737, 9.2, 4.042], [11.057, 8.656, 0.736], [1.737, 11.742, 7.147], [3.796, 1.775, 10.754], [2.276, 4.067, 1.442], [4.311, 9.893, 4.924], [9.321, 4.08, 11.079], [8.036, 3.091, 5.83], [0.129, 1.655, 11.826], [4.956, 4.773, 5.009], [8.176, 2.346, 2.251], [10.996, 1.839, 4.279], [0.764, 5.184, 10.222], [9.67, 10.11, 8.396], [1.444, 3.823, 5.439], [6.762, 5.036, 8.447], [1.264, 8.617, 8.701], [10.435, 5.952, 6.631], [7.645, 7.814, 0.316], [5.97, 4.259, 0.547], [7.807, 1.254, 9.525], [11.119, 5.146, 2.63], [3.171, 4.073, 8.396], [1.438, 10.637, 3.066], [7.578, 11.598, 5.819]], "N": [[0.746, 3.377, 3.153], [2.699, 6.608, 8.975], [3.281, 1.738, 8.316]], "O": [[7.64, 10.817, 10.02], [10.341, 3.483, 6.168], [0.736, 4.112, 8.056], [10.331, 1.983, 10.279], [9.275, 3.972, 3.69], [3.123, 8.414, 3.57], [3.992, 11.637, 6.416], [5.289, 3.634, 7.204], [1.875, 3.192, 10.861], [0.537, 6.721, 1.324], [3.679, 11.39, 3.185], [8.31, 4.768, 1.191], [7.226, 5.256, 5.835], [5.008, 4.556, 10.131], [11.795, 7.761, 6.976], [8.399, 3.364, 8.375], [2.834, 10.288, 9.256], [3.071, 5.638, 6.234], [10.451, 5.715, 9.545], [5.707, 7.106, 4.07], [11.429, 4.099, 0.272], [9.165, 0.455, 7.694], [9.157, 7.083, 4.87], [2.254, 0.492, 11.86], [8.971, 9.696, 6.249], [5.052, 11.636, 10.87], [7.796, 6.118, 10.449], [11.129, 11.471, 3.597], [0.14, 5.736, 4.828], [11.833, 10.666, 8.413], [1.224, 8.449, 11.198], [0.543, 1.589, 6.18], [11.719, 10.95, 0.931], [6.641, 9.925, 0.902], [6.206, 0.737, 7.855], [8.623, 7.179, 7.987], [9.075, 10.552, 1.923], [8.768, 1.305, 4.435], [10.281, 1.431, 1.665], [4.194, 2.786, 1.119], [6.709, 0.548, 2.279], [5.491, 9.009, 10.477], [3.537, 5.478, 2.935], [3.079, 8.49, 6.746], [1.695, 10.315, 5.239], [2.65, 5.829, 11.757], [7.375, 2.665, 11.456], [7.199, 10.05, 3.895], [6.09, 9.774, 6.602], [3.614, 2.744, 5.159], [6.294, 3.807, 3.106], [6.099, 1.561, 5.197], [3.403, 8.173, 0.912], [9.221, 7.564, 1.939], [5.329, 6.804, 7.705], [9.613, 8.3, 10.616], [5.804, 6.608, 1.147], [11.873, 8.753, 3.206]]}}, "run_times": ["melt and quench on the learned potential PET-MAD-S 1.6 (with VASP's single points, to correct its pressure), 6 runs (97 to 102 atoms): 6,593 to 16,364 s each on 4 vCPUs (AMD EPYC).", "r²SCAN+rVV10 relaxation in VASP, 6 runs (97 to 102 atoms): 1,093 to 9,157 s each on 16 vCPUs (AMD EPYC, Intel Xeon).", "r²SCAN response to a field in VASP, 4 runs (97 to 102 atoms): 3,300 to 5,521 s each on 16 vCPUs (AMD EPYC).", "r²SCAN+rVV10 force constants in VASP, 4 runs (97 to 102 atoms): 1,170 to 3,433 s each on 16 vCPUs (AMD EPYC).", "r²SCAN+rVV10 elastic constants in VASP, 6 runs (97 to 102 atoms): 2,184 to 5,235 s each on 16 vCPUs (AMD EPYC, Intel Xeon).", "HSE06 levels in VASP, 4 runs (97 to 102 atoms): 561 to 657 s each on 16 vCPUs (AMD EPYC).", "r²SCAN optical spectrum in VASP, 4 runs (97 to 102 atoms): 1,363 to 2,899 s each on 16 vCPUs (AMD EPYC, Intel Xeon)."]}